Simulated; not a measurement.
{"formula": "Cr2IrB2", "space_group": "Immm", "property": "magnetic ground state among collinear orders", "method": {"name": "r²SCAN", "program": "dft", "known_error": "On metals of V to Ni other than oxides and halides in our tests, it told rightly whether a magnet has a net moment or is an antiferromagnet in 82 of 96, made strong magnets' net moments 14% too large on average, and gave moments to 13 of 22 that have no magnetic order. Its competing phases and elements may have used any of our builds. Put on one zero, their energies agreed within 0.13 meV per atom in nine of ten, but about one magnetic run in fifty ended in another state."}, "notes": ["The moments are spins alone, and a site's is that within a sphere whose radius is about 0.4 of its atom's shortest bond.", "The values with spin–orbit coupling rest on a further run, with no atom moved and the spins started along c. All the others leave it out.", "r²SCAN puts the magnetic metals Cr, Fe and Co too low in energy beside many of their compounds, so one that has been made can seem unstable, most of all where that element is among its competing phases.", "Plain r²SCAN's moments in the antiferromagnetic metals that we tested were about right where the measured ones are large, but 1 to 2 μB too high where those are about 2 μB or less. Plain r²SCAN also gives moments, small or large, to many metals that have no magnetic order.", "r²SCAN's large moments on Cr made several metals' volumes over 5% too large in our tests."], "caution": "Some of these results are doubtful; see the notes after them.", "values": {"magnetic_order": "antiferromagnetic", "kind_of_order_is_decided_in_this_method": true, "net_moment_μB_per_formula_unit": 0.0, "site_moments_μB": {"Cr": [2.56, -2.56], "Ir": [0.04, -0.04], "B": [0.04, -0.04]}, "with_spin_orbit": {"sizes_of_spin_moments_μB": {"Cr": 2.54}}, "without_it_on_the_same_k_points": {"sizes_of_spin_moments_μB": {"Cr": 2.55}}, "list_of_orders": [{"order": "the ground state's order (spins opposed in none of the Cr–Cr pairs at 2.83 Å and all at 2.89 Å)", "energy_meV_per_magnetic_atom": -203}, {"order": "spins opposed in all of the Cr–Cr pairs at 2.83 Å and all at 2.89 Å", "energy_meV_per_magnetic_atom": -101}, {"order": "spins opposed in all of the Cr–Cr pairs at 2.83 Å and none at 2.89 Å", "energy_meV_per_magnetic_atom": -67}, {"order": "spins opposed in none of the Cr–Cr pairs at 2.83 Å and half at 2.89 Å", "energy_meV_per_magnetic_atom": -65}, {"order": "parallel spins", "energy_meV_per_magnetic_atom": 0}]}, "structure": {"cell": {"a": 3.355, "b": 4.532, "c": 6.952}, "sites": [["Cr", "4i", 0, 0, 0.2966], ["Ir", "2b", 0, 0.5, 0.5], ["B", "4g", 0, 0.3079, 0]], "relaxed_in": "r²SCAN", "starting_structure": "a guess, made by putting other elements into a known structure and scaling its cell"}, "ground_state": {"method": "r²SCAN", "program": "dft", "energy_above_hull_meV_per_atom": 100}, "notes_on_the_results": {"notes": ["By their coarse meshes of k-points, the list's energies can be several meV off.", "Another structure of this formula, one from the Materials Project in space group Cmcm, lies 98 meV per atom below the crystal.", "Spins are parallel out to 2.83 Å, and opposed in all of the Cr–Cr pairs at 2.89 Å and in none at 3.35 Å. The spins form alternating (010) layers, 2.3 Å apart.", "This is the lowest state found from 28 collinear starts. The list's distances and energies, per Cr, are from rougher runs with fewer k-points, on one structure close to the final one. With the two compared states relaxed and with the full k-points, this state lies 186 meV per Cr below parallel spins. The list leaves out further states, from −30 up."]}}